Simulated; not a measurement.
{"formula": "YInO3", "space_group": "P6_3cm", "property": "the electronic and static permittivities, Born charges and optical vibrations at Γ", "method": {"name": "the dielectric response, starting from the crystal as relaxed in r²SCAN+rVV10", "program": "our DFT code", "run_in": "r²SCAN+rVV10", "as_run": ["Our DFT code calculated the response to a field by perturbation theory in r²SCAN, and the vibrations at Γ from displacements in r²SCAN+rVV10, for the relaxed crystal."], "by_quantity": ["birefringence: r²SCAN, of the electrons alone, at long wavelengths; in size", "electronic permittivity: r²SCAN", "refractive index: r²SCAN, of the electrons alone, at long wavelengths"], "in_general": "Perturbation theory gives the electronic permittivity and, except in most magnets, the Born charges. Where it can't take the ground state's functional, another stands in. Harmonic vibrations give the ions' part. Against measurements, r²SCAN's electronic permittivity was typically 5% off (HSE06's 2%), at worst 31% high or 66% low, and the top frequency 3%. Across 120 crystals, r²SCAN's static permittivity was typically 4% off below 20, and 21% above. Our DFT code gives the electrons' response and force constants. A repeat uses VASP. Our own scripts take slopes where runs give only forces or Berry phases, impose symmetry and sum rules, find the modes, and apply Gonze and Lee's formulas."}, "notes": ["Our DFT code calculated the response to a field by perturbation theory in r²SCAN, and the vibrations at Γ from displacements in r²SCAN+rVV10, for the relaxed crystal."], "values": {"electronic_permittivity": "4.05 (in r²SCAN)", "static_permittivity": 12.3, "refractive_index": "2.012 (in r²SCAN)", "birefringence": "0.028 (in r²SCAN)", "lowest_optical_vibration_at_Γ_in_cm⁻¹": 75, "highest_vibration_at_Γ_without_the_longitudinal_shift_in_cm⁻¹": 646, "highest_vibration_at_Γ_with_the_longitudinal_shift_in_cm⁻¹": 657}, "structure": {"cell": {"a": 6.27, "c": 12.246}, "sites": [["Y", "2a", 0, 0, 0], ["Y", "4b", "1/3", "2/3", 0.036], ["In", "6c", 0.3334, 0, 0.2705], ["O", "2a", 0, 0, 0.3026], ["O", "4b", "1/3", "2/3", 0.2421], ["O", "6c", 0.3054, 0, 0.0993], ["O", "6c", 0.3628, 0, 0.4399]], "relaxed_in": "r²SCAN+rVV10", "starting_structure": "a measured one from the Crystallography Open Database"}, "notes_on_the_results": {"notes": ["Electronic permittivity ε∞, with the ions held: 4.01 in the plane of a and b and 4.12 along c, with a mean of 4.05. Well below the gap and above the vibrations, the mean gives a refractive index of 2.012, and the birefringence is 0.028, with the higher index for a field along c.", "Born charges in e, as means over directions, with their range over an element's sites: Y +3.74 to +3.75, In +3.09, O −2.36 to −2.16.", "Static permittivity, with the ions free and the cell held: 12.4 in the plane of a and b and 12.2 along c, with a mean of 12.3. Of the 8.29 that the ions add to the mean, 4.67 comes from the vibration at 292 cm⁻¹ (kinetic energy 80% O and 16% Y), 0.78 from that at 331 cm⁻¹ (60% O and 35% In) and 0.74 from that at 219 cm⁻¹ (70% O and 26% Y). The lowest vibration that adds 0.1 or more is at 160 cm⁻¹ (94% Y), and adds 0.19. The polar vibrations' mean frequency, weighted by what each adds and taken over inverse squares, is 288 cm⁻¹.", "Optical vibrations at Γ, without the longitudinal shift, run from 75 to 646 cm⁻¹, and number 87. The lowest one's kinetic energy is 64% In, 24% Y and 12% O, and the highest one's 90% O. With the field that a long polar wave brings, the highest frequency in any direction is 657 cm⁻¹, and that vibration's kinetic energy is 86% O."]}, "run_times": {"this_calculation": ["Our DFT code, r²SCAN+rVV10 finite-difference Γ-point phonons with their ground state (30 atoms, 75 k-points): 4.0 min on 16 vCPUs (AMD EPYC).", "Our DFT code, r²SCAN DFPT permittivity and Born charges with their ground state (30 atoms, 75 k-points, further k-points of its own for the field's response): 39 s on 16 vCPUs (Intel Xeon).", "Together these used 74 vCPU-minutes."]}}